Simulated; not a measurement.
{"formula": "ScZr2InC", "space_group": "P4/mmm", "property": "Bader charges", "method": {"name": "r²SCAN, with Bader's analysis of the density", "program": "our DFT code", "known_error": "In our tests on over 100 crystals, our DFT code's and VASP's mean charges of an element differed by 0.01 e in the median, and by about 0.3 e at most, in perchlorates, where our DFT code's match a calculation with all the electrons."}, "notes": ["A Bader charge is not an oxidation state: in a salt it's usually smaller, and in an alloy it also counts how the atoms share the space.", "Our own script averages the atoms' charges, and gives any maximum of the density on a bond between two like atoms of a non-metal or metalloid to those atoms.", "Electrons between the atoms, as in an electride, count as an atom's unless the density has a maximum there."], "structure": {"cell": {"a": 4.57, "c": 4.524}, "sites": [["Sc", "1a", 0, 0, 0], ["Zr", "2e", 0, 0.5, 0.5], ["In", "1c", 0.5, 0.5, 0], ["C", "1b", 0, 0, 0.5]], "relaxed_in": "r²SCAN", "starting_structure": "a calculated one from the Alexandria database"}, "values": {"mean_charges_e": {"Sc": 1.5, "Zr": 1.36, "In": -1.82, "C": -2.39}, "mean_basin_volumes_Å3": {"Sc": 11.6, "Zr": 16.5, "In": 34.0, "C": 16.0}}, "ground_state": {"method": "r²SCAN", "program": "our DFT code", "energy_above_hull_meV_per_atom": 20, "magnetic_order": "none"}, "run_times": {"this_property": ["Our DFT code, r²SCAN single point with Bader charges (5 atoms, 896 k-points): 11 s on 4 vCPUs (AMD EPYC)."]}}